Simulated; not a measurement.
{"formula": "Rb2Sn2(NH3)", "space_group": "P2_1/c", "property": "Mössbauer parameters", "of": {"nucleus": "119Sn"}, "method": {"name": "r²SCAN+rVV10", "program": "dft", "known_error": "In our tests its isomer shifts missed 27 measured ones by 0.12 mm/s on average, and its splittings were typically a quarter off, and too large for tin(II)."}, "notes": ["The parameters are for atoms at rest. Velocities are for the γ ray of 23.87 keV. The splitting has the sign of eQVzz, for the excited level's tabulated quadrupole moment Q of −132 mb (Stone, IAEA, INDC(NDS)-0833, 2021). A site's number counts its element's sites in the structure's order.", "The isomer shift is against CaSnO₃ or SnO₂, from the density at the nucleus by a straight line that is fitted to the measured shifts of 27 sites. How well it ranks similar crystals hasn't been tested.", "Spin–orbit coupling is left out, which can move the gradients at and beside Sn. In our tests it moved some heavy elements' by next to nothing, and Bi's in Bi₂Se₃ by over half.", "Where the asymmetry is near 1, the signs and Vzz's axis say little.", "The remaining notes are on the crystal's structure and ground state.", "The gap in r²SCAN+rVV10 is typically 20 to 30% too narrow, by our tests."], "structure": {"cell": {"a": 13.245, "b": 9.344, "c": 13.112, "beta": 107.84}, "sites": [["Rb", "4e", 0.0347, 0.1965, 0.491], ["Rb", "4e", 0.0762, 0.5506, 0.3208], ["Rb", "4e", 0.3678, 0.2194, 0.5805], ["Rb", "4e", 0.4135, 0.7104, 0.5634], ["Sn", "4e", 0.1878, 0.5826, 0.8518], ["Sn", "4e", 0.1894, 0.5185, 0.6324], ["Sn", "4e", 0.217, 0.2139, 0.2899], ["Sn", "4e", 0.3855, -0.0004, 0.3149], ["N", "4e", 0.1733, 0.5649, 0.1345], ["N", "4e", 0.4232, 0.5737, 0.3545], ["H", "4e", 0.1945, 0.5659, 0.0655], ["H", "4e", 0.2004, 0.66, 0.1719], ["H", "4e", 0.2144, 0.0164, 0.6814], ["H", "4e", 0.3712, 0.0097, 0.8466], ["H", "4e", 0.3781, 0.6627, 0.3264], ["H", "4e", 0.4632, 0.5533, 0.3003]], "relaxed_in": "r²SCAN+rVV10", "starting_structure": "a calculated one from the Materials Project"}, "values": {"sites": {"Sn1": {"isomer_shift_mm_per_s": 2.26, "quadrupole_splitting_mm_per_s": 0.26, "Vzz_1e21_V_per_m2": 2.74, "asymmetry": 0.98}, "Sn2": {"isomer_shift_mm_per_s": 2.27, "quadrupole_splitting_mm_per_s": 0.44, "Vzz_1e21_V_per_m2": -4.96, "asymmetry": 0.68, "Vzz_axis": "at 77° to its shortest bond (to Sn)"}, "Sn3": {"isomer_shift_mm_per_s": 2.24, "quadrupole_splitting_mm_per_s": -0.35, "Vzz_1e21_V_per_m2": 3.96, "asymmetry": 0.56, "Vzz_axis": "at 34° to its shortest bond (to H)"}, "Sn4": {"isomer_shift_mm_per_s": 2.26, "quadrupole_splitting_mm_per_s": -0.17, "Vzz_1e21_V_per_m2": 1.9, "asymmetry": 0.62, "Vzz_axis": "towards a neighbouring Sn"}}, "mean_isomer_shift_mm_per_s": 2.26}, "ground_state": {"method": "r²SCAN+rVV10", "program": "dft", "energy_above_hull_meV_per_atom": 0, "magnetic_order": "none"}, "notes_on_the_results": {"notes": ["At Sn1 the asymmetry is so near 1 that the quadrupole splitting and Vzz have no sign.", "By Löwdin's projections, Sn1's valence shell holds 1.61 s and 2.99 p electrons, of which the p orbital along the axis of Vzz holds 1.03 electrons, and the two across it 0.98 each on average; Sn2's valence shell holds 1.62 s and 3.01 p electrons, of which the p orbital along the axis of Vzz holds 1.07 electrons, and the two across it 0.97 each on average; Sn3's valence shell holds 1.61 s and 3.04 p electrons, of which the p orbital along the axis of Vzz holds 0.93 electrons, and the two across it 1.05 each on average. These counts move charge from anions to cations, so they compare only between sites with like neighbours, and to about 0.03 electron. In our tests an imbalance of under 0.2 electron followed the gradient poorly. In a few test crystals an s electron was worth about +3.6 mm/s of shift, and a p electron −0.4."]}, "run_times": {"this_property": ["r²SCAN+rVV10 single point with electric field gradients (64 atoms, 24 k-points): 37 s on 16 vCPUs (AMD EPYC).", "r²SCAN+rVV10 single point (64 atoms, 24 k-points): 60 s on 16 vCPUs (AMD EPYC).", "Together these used 26 vCPU-minutes."]}}